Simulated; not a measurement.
{"fragment": "Al(N(CH3)2)3", "formula": "AlC6H18N3", "covered_by": "Me-amd*, 4 in the cell, or 2.2 a nm²", "abbreviations": {"Me-amd": "N,N'-dimethylacetamidinate, C4H9N2"}, "face": "θ-CuAl₂(001)", "about": "Part of a network of reactions for the thermal atomic layer deposition of CuAl2 on itself. The slab was cut from the crystal at rev-vdW-DF2's lattice (a = 6.044, c = 4.870 Å), and is 7.1 Å thick, with its lowest 55% of atoms held and Al outermost. In rev-vdW-DF2 it had the lowest surface energy of 29 endings of 9 low-index faces that aren't polar, each in its smallest cell, at chemical potentials midway between those of the film's equilibria with its two neighbouring solids. In rev-vdW-DF2's tests of this slab with Cl, CO and an adatom, a finer k-mesh than the energies' moved an energy of adsorption by up to 0.07 eV (5.8%), a wider cell (where the site was the same) by 0.02 eV (1.8%), and more held layers by 0.10 eV (8.0%), where the percentages are of those energies' mean size. The film is taken to be this form of the crystal, though it may grow in another, or be amorphous.", "method": "Plane-wave PAW DFT in our DFT code. rev-vdW-DF2 made the structures and vibrations, from starts that learned potentials proposed, and r²SCAN+rVV10, optB88-vdW and RPBE are single points on those structures. optB88-vdW is close kin to rev-vdW-DF2, so their agreement shows little. RPBE has no dispersion, so it binds large fragments too weakly, to the slab and to each other. A star marks what is adsorbed. Energies are electronic, with no zero-point energy unless they say so. PET-MAD ran with D3 dispersion. The slab is Al80Cu30, with its lowest 60 atoms held, in a cell of 1.83 nm² by 30 Å, with a dipole correction. Its k-mesh is 2×2 shifted for structures and 3×3 for energies, which are extrapolated from a Gaussian smearing of 0.2 eV. Each energy had a search for lower electronic states. rev-vdW-DF2's also tested for a magnet, and the other methods have spin only where it found one. In a bond or a structure the slab's atoms are marked (s) and the layer's (l), and z is from the slab's highest atom under the layer alone. Atoms count as bonded within 1.22 times the sum of their covalent radii plus 0.1 Å, and hollows of different stacking aren't told apart. Wavenumbers are with the slab held still, so by the reduced mass the stretch of a bond to one of its atoms is too low, by up to about half where that atom is much the lighter. The layer is held still too, so the stretch of a heavy atom's bond to one of its light atoms can be several times too low. The layer's copies are spectators, and whatever the equation names is added to them. Every structure has that same count, which stay whole on the slab but are arranged anew, and its energy is taken against the layer alone, as its own search arranged it, which needn't be the lowest way. What is added can squeeze the spectators into the rest of a small cell, which can cost more than on a wide face at this coverage. Only a metal atom that is added, bare or in a complex, may bond to spectators, and not if one of its ligands is their like. Any other bond to one counts as another species, and so as another step. Whether such a layer would form, or last at a process's temperature, isn't tested here.", "the_layer_alone_in_rev-vdW-DF2": {"copies_by_their_bonds": {"N to 1 Al (×2)": 4}}, "known_errors": ["Against 9 binding energies of H, O and small molecules on Ru, Rh and Ir, derived from measurements, the mean absolute error was 0.33 eV (29% of the mean size) in rev-vdW-DF2, 0.49 (43%) in r²SCAN+rVV10, 0.33 (29%) in optB88-vdW and 0.29 (25%) in RPBE. In rev-vdW-DF2, all of them were too strong. RPBE's error is mostly that of NH₃ and two alkanes, which it binds too weakly or not at all. In rev-vdW-DF2, 7 differences between them of over 0.2 eV (0.61 on average) were 25% off, and 100% had the right sign. So rev-vdW-DF2 missed our pass mark (0.2 eV and 25%, with differences under 50% off and 85% right in sign). Trends between faces are barely tested. No measured case had a halogen, a precursor or a large ligand, or was on Mo or a compound.", "In all 26 whole reactions that were checked against tabulated enthalpies (of metal halides, carbonyls and RuO₄), all four methods put the way from the gaseous precursor to the film too far uphill, by a mean 1.6 to 1.9 eV a molecule (47% to 57% of the mean size). Their spread doesn't show this error, and how it's shared among the steps is unknown.", "That check is of clean faces. Among spectators only two values were checked, water's binding among O on Ru and CO's barrier to burning among O on Rh (with 0.44 of a layer, against the measured 0.5), and the mean absolute error was 0.18 eV (20% of the mean size) in rev-vdW-DF2, 0.33 (37%) in r²SCAN+rVV10, 0.18 (21%) in optB88-vdW and 0.27 (30%) in RPBE. These are too few for a pass.", "A lower arrangement may exist. A fragment that is no step's reactant has seldom had such a start.", "Of 161 random states and tops on covered faces, a search twice as long from another seed found one lower by over 0.1 eV for 29 (18%), by 1.12 eV at most, and only a higher one for 25. It found one for 1 of the 2 that had none.", "In 14 random cases with no spin in the narrower cells, VASP's r²SCAN+rVV10 gave the saddles' heights over their two ends within 0.008 eV of this program's on average (1.0% of their mean size), and 0.04 eV at worst."], "search": "The learned potential PET-MAD relaxed 56 starts, and then 32 changes to the lowest. The starts brought the free molecule down onto the layer or into a hole in it, or took its poses from the clean face, so a lower form may lie behind a barrier. Another learned potential relaxed the lowest again. DFT relaxed 5 of the proposed structures.", "reaction": "Al(N(CH3)2)3(g) → Al(N(CH3)2)3*", "its_energy_eV": {"covered": {"rev-vdW-DF2": -1.89, "r²SCAN+rVV10": -2.15, "optB88-vdW": -2.15, "RPBE": 1.17, "range": "3.32 eV, 180% of their mean size (0.26 eV without RPBE)", "signs": "differ, but only by RPBE's"}, "clean": {"rev-vdW-DF2": -2.69, "r²SCAN+rVV10": -2.92, "optB88-vdW": -2.8, "RPBE": -1.07}}, "rise_from_the_clean_face_eV": {"rev-vdW-DF2": 0.79, "r²SCAN+rVV10": 0.77, "optB88-vdW": 0.65, "RPBE": 2.24, "range": "1.59 eV, 143% of their mean size (0.14 eV without RPBE)", "signs": "agree"}, "in_rev-vdW-DF2": {"bonded": "Al to 3 Al; N to 1 Al (×2)", "bonded_on_the_clean_face": "Al to 3 Al; N to 1 Al (×2)", "bonds_to_the_slab_Å": {"Al1–Al(s)": [2.69, 2.9, 3.17], "N6–Al(s)": [2.11], "N15–Al(s)": [2.01]}, "own_bonds_Å": {"Al1–N6": 1.97, "C2–N6": 1.48, "N6–C7": 1.48, "Al1–N15": 1.97, "C11–N15": 1.47, "N15–C16": 1.48, "Al1–N24": 1.85, "C20–N24": 1.45, "N24–C25": 1.45}, "bader_charge_e": -0.93, "bader_charges_e": {"Al1": 1.78, "C2": 0.29, "N6": -1.46, "C7": 0.27, "C11": 0.29, "N15": -1.51, "C16": 0.29, "C20": 0.35, "N24": -1.36, "C25": 0.36}, "work_function_eV": {"the_layer_alone": 2.29, "with_it": 2.3}, "to_the_nearest_spectators_Å": ["H10–H(l) 2.21", "H14–H(l) 2.23", "N24–H(l) 2.43"], "structure_Å": "Al1 0.00 0.00 2.05; C2 -2.95 0.39 2.79; H3 -2.72 0.25 3.86; H4 -3.77 1.13 2.70; H5 -3.34 -0.56 2.38; N6 -1.77 0.85 2.02; C7 -1.54 2.27 2.40; H8 -0.62 2.65 1.93; H9 -1.45 2.38 3.50; H10 -2.37 2.91 2.06; C11 -1.43 -2.50 2.53; H12 -1.48 -2.21 3.60; H13 -1.42 -3.60 2.47; H14 -2.33 -2.15 2.01; N15 -0.22 -1.95 1.89; C16 0.94 -2.66 2.45; H17 0.87 -3.73 2.21; H18 1.88 -2.28 2.02; H19 0.97 -2.54 3.55; C20 2.21 -0.13 3.92; H21 2.76 0.67 4.47; H22 2.31 -1.05 4.54; H23 2.75 -0.30 2.97; N24 0.83 0.24 3.69; C25 0.17 0.54 4.94; H26 -0.89 0.77 4.80; H27 0.23 -0.31 5.66; H28 0.64 1.41 5.46; Al(s) -0.20 -1.90 -0.12; Al(s) -2.27 0.76 -0.02; Al(s) 0.85 0.94 -0.32; H(l) -4.38 3.59 2.68; H(l) -3.85 -3.78 1.98; H(l) 2.01 2.23 2.95"}, "run_times": ["a search for a fragment's layers with the learned potential PET-MAD (230 atoms): 6,052 s on 16 vCPUs (AMD EPYC).", "anneals by molecular dynamics, and relaxations with a learned potential, and not DFT (170 atoms): 183 s on one shared H100.", "relaxations with a learned potential, and not DFT, 2 runs (170 to 198 atoms): 3 s each on one shared H100.", "rev-vdW-DF2 relaxation of a slab in our DFT code, 10 runs (170 to 198 atoms): 210 to 1,146 s each on 16 vCPUs (AMD EPYC, Intel Xeon).", "rev-vdW-DF2 single point on a slab in our DFT code, with a search for lower electronic states, 3 runs (170 atoms): 82 to 487 s each on 16 vCPUs (AMD EPYC).", "a search for a fragment's poses with the learned potential PET-MAD (138 atoms): 2,027 s on 16 vCPUs (AMD EPYC).", "a search for a fragment's poses among spectators with the learned potential PET-MAD (198 atoms): 3,025 s on 16 vCPUs (AMD EPYC).", "r²SCAN+rVV10 single point on a slab in our DFT code, with a search for lower electronic states, 3 runs (170 to 198 atoms): 432 to 728 s each on 16 vCPUs (Intel Xeon).", "optB88-vdW single point on a slab in our DFT code, with a search for lower electronic states, 3 runs (170 to 198 atoms): 98 to 160 s each on 16 vCPUs (AMD EPYC, Intel Xeon).", "RPBE single point on a slab in our DFT code, with a search for lower electronic states, 3 runs (170 to 198 atoms): 103 to 114 s each on 16 vCPUs (AMD EPYC, Intel Xeon).", "a run of our DFT code that needed more memory, 2 runs (198 atoms): 285 to 756 s each on 16 vCPUs (Intel Xeon).", "rev-vdW-DF2 single point on a slab in our DFT code, with a search for lower electronic states, 2 runs (198 atoms): 372 to 456 s each on 32 vCPUs (Intel Xeon).", "rev-vdW-DF2 force constants of an adsorbate by finite differences in our DFT code, 5 runs (198 atoms): 1,294 to 3,164 s each on 16 vCPUs (AMD EPYC, Intel Xeon).", "rev-vdW-DF2 relaxation with a molecule's height held in our DFT code, with the learned potential PET-MAD choosing the steps, 2 runs (198 atoms): 359 to 521 s each on 16 vCPUs (AMD EPYC)."]}